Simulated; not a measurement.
{"formula": "Na2SrGeS4", "space_group": "R3c", "property": "relaxed structure and ground state", "method": {"name": "r²SCAN-L", "program": "VASP 6.6.1", "in_general": "The crystal is relaxed with density functional theory in VASP, a plane-wave PAW code, using r²SCAN-L, a meta-GGA functional that takes the density's Laplacian in place of the orbitals' kinetic energy, with spin. DFT starts from a learned potential's guess (PET-MAD or PET-OMat) where that lies near the starting structure, and from the starting structure too where the guess goes far. A few collinear magnetic orders are tried wherever a moment survives, and the relaxation keeps the starting symmetry unless such an order lowers it. All this is at 0 K, for perfectly ordered crystals, without zero-point energy, spin–orbit coupling, a Hubbard U or long-range dispersion forces. VASP gives the energies, forces and stresses, and our own optimiser moves the atoms and the cell, with the stress corrected for the finite cutoff. With moments it converges badly in VASP at these settings. In our tests on 16 small magnets a tenth of its runs failed, and only four crystals had a result after four or more hours on 16 CPUs. Four elements that it doesn't take here converged in it to energies that seem too low by over 0.1 eV per atom, and a compound could do the same.", "caveats": ["In our tests this functional took one or more elements, which it isn't run on, to energies that seem too low by over 0.1 eV per atom. A compound could do the same."]}, "caution": "Some of these results are doubtful; see the notes after them.", "structure": {"cell": {"a": 23.558, "c": 6.926}, "sites": [["Na", "18b", 0.0061, 0.4646, 0], ["Na", "18b", 0.0671, 0.358, 0.8124], ["Sr", "18b", 0.1451, 0.0102, 0.2738], ["Ge", "18b", -0.0001, 0.1911, 0.7769], ["S", "18b", 0.0022, 0.2538, 0.5304], ["S", "18b", 0.0082, 0.1059, 0.6809], ["S", "18b", 0.0746, 0.254, 0.9918], ["S", "18b", 0.1853, 0.4257, 0.6118]], "relaxed_in": "r²SCAN-L", "starting_structure": "a measured one from the Crystallography Open Database", "before_relaxation": {"space_group": "R3c", "cell": {"a": 23.543, "c": 6.946}, "sites": [["Na", "18b", 0.0043, 0.465, 0], ["Na", "18b", 0.0636, 0.3544, 0.8247], ["Sr", "18b", 0.1475, 0.0087, 0.2852], ["Ge", "18b", 0.0008, 0.1892, 0.7867], ["S", "18b", 0.0023, 0.2504, 0.5418], ["S", "18b", 0.0067, 0.1022, 0.6912], ["S", "18b", 0.0779, 0.2486, 0.9951], ["S", "18b", 0.1849, 0.4273, 0.6203]]}}, "values": {"volume_Å3_per_atom": 23.12, "density_g_per_cm3": 3.0, "formation_energy_eV_per_atom": -1.34, "band_gap_eV": 2.93, "least_direct_gap_eV": 2.93, "magnetic_order": "none"}, "measured": ["Measured at an unlisted temperature: a = 23.543 Å and c = 6.946 Å (Wu et al., Chemical Science, 2019; COD 1550650). The relaxed volume is 0.2% smaller. In the measured cell, the relaxed fractional coordinates put every atom within 0.19 Å of its measured place."], "notes_on_the_results": {"notes": ["Relaxed Na₂SrGeS₄: space group R3c, 48 atoms in the primitive cell, 23.12 Å³ per atom, 3.00 g/cm³", "Neighbours: Na1 has 6 S at 2.80 to 2.97 Å [NaS₆ octahedron, angles 78 to 99°]. Na2 has 6 S at 2.79 to 3.26 Å. Sr has 7 S at 2.98 to 3.20 Å. Ge has 4 S (2 at 2.21, 1 at 2.23 and 1 at 2.24 Å) [GeS₄ tetrahedron, angles 103 to 114°]. S1 has 1 Ge at 2.24 Å, 5 Na at 2.87 to 3.26 Å and 1 Sr at 3.20 Å. S2 has 1 Ge at 2.21 Å and 3 Sr (1 at 2.98, 1 at 3.01 and 1 at 3.04 Å). S3 has 1 Ge at 2.21 Å, 4 Na (1 at 2.82, 2 at 2.83 and 1 at 3.10 Å) and 1 Sr at 3.17 Å. S4 has 1 Ge at 2.23 Å, 3 Na (1 at 2.79, 1 at 2.80 and 1 at 2.97 Å) and 2 Sr at 3.11 and 3.12 Å. The shortest Na–Na distance is 3.33 Å, Na–Ge 3.40 Å, Na–Sr 3.64 Å and Sr–Ge 3.65 Å.", "This relaxation began from a learned potential's guess, far from the starting structure, from which the calculation couldn't be completed.", "Formation energy: −1.340 eV per atom, from bcc Na (space group Im-3m), fcc Sr (space group Fm-3m), Ge (space group Fd-3m) and orthorhombic S₈ (space group Fddd).", "Magnetism: no moments survive from a start with parallel spins.", "Band gap (r²SCAN-L): 2.93 eV, direct, at Γ."]}, "run_times": {"this_calculation": ["The learned potential PET-MAD, first guess at the structure, which DFT may not use (48 atoms): 16 s on 4 vCPUs (Intel Xeon).", "VASP, r²SCAN-L single point, 3 runs (48 atoms): from 22 min (20 k-points) to 33 min (5 k-points, spin-polarised, light settings) on 16 vCPUs (AMD EPYC), summing to 88 min.", "The learned potential PET-OMat, finite-difference Hessian to precondition DFT's relaxation, 2 runs (48 atoms): 15 to 17 s each on 4 vCPUs (Intel Xeon).", "VASP, r²SCAN-L relaxation (48 atoms, 5 k-points, 3 steps): 26 min on 32 vCPUs (AMD EPYC).", "VASP, r²SCAN-L relaxation, unfinished (48 atoms, 4 k-points): 6.0 h on 16 vCPUs (Intel Xeon).", "VASP, r²SCAN-L single point with band energies (48 atoms, 8 k-points, bands at 29 k-points): 63 min on 16 vCPUs (AMD EPYC).", "Together these used 150 vCPU-hours."]}}